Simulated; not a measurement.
{"formula": "NaFeTc2O8", "space_group": "C2/m", "property": "magnetocrystalline anisotropy and orbital moments", "method": {"name": "r²SCAN with spin–orbit coupling, by second variation with a local stand-in for r²SCAN's exchange–correlation kernel in the spins' response", "program": "dft", "known_error": "On 20 ferromagnetic metals in our tests, given their measured structures and orders, it had the measured easy direction for 15 and the anisotropy constant within a factor of two for 10, but another order can reverse its sign."}, "notes": ["The finest k-mesh has 1,920 points, with 105 empty bands and a smearing of 0.1 eV.", "An element's sites are numbered as they come in the structure.", "The remaining notes are on the crystal's structure and ground state.", "r²SCAN+U can choose the wrong magnetic order, or give one to a crystal that really has none.", "With a U, an order of the d orbitals can distort a crystal far more than it really does."], "caution": "The crystal's structure or ground state is in some doubt; see the notes after the results.", "values": {"anisotropy_constant_MJ_per_m3": null}, "structure": {"cell": {"a": 9.888, "b": 5.713, "c": 6.287, "beta": 90.2}, "sites": [["Na", "2a", 0, 0, 0], ["Fe", "2c", 0, 0, 0.5], ["Tc", "4i", 0.333, 0, 0.7851], ["O", "4i", 0.1621, 0, 0.7133], ["O", "4i", 0.3435, 0, 0.0566], ["O", "8j", 0.0874, 0.2477, 0.3101]], "relaxed_in": "r²SCAN+U (U = 2.5 eV on Fe)", "starting_structure": "a calculated one from the Alexandria database"}, "ground_state": {"method": "r²SCAN+U", "program": "dft", "energy_above_hull_meV_per_atom": 108, "magnetic_order": "ferromagnetic"}, "notes_on_the_results": {"notes": ["None of the figures below is given as a value, since it is an oxide or a halide that comes out as a metal, which is often false and then spoils the anisotropy.", "Spin–orbit coupling is added to the collinear state by second variation. In r²SCAN the spin moments within atomic spheres are Fe 3.50, Tc −0.21, O2 −0.06, O3 0.03 μB. This calculation leaves out the U, so its moments and gap differ from the ground state's. The net spin moment gives μ₀M = 0.20 T.", "The easiest direction comes out as [0.20 0 1]. Spins along b cost 0.276 meV per magnetic atom more, and along [2 0 −1], the hardest, 0.395. The barrier between the first two is K = 0.249 MJ/m³, to within about 0.041 from the k-points and their smearing.", "Orbital moments within atomic spheres, in second variation, with the spins along [0.20 0 1] and then along b, and positive where parallel to the atom's spin: Fe 0.062 and 0.073; Tc −0.024 and −0.020; O2 −0.002 and 0.003 μB.", "The remaining notes are on the crystal's structure and ground state.", "The crystal's relaxation began in space group P-3m1 with 12 atoms in the primitive cell, and didn't keep that symmetry.", "The ground state's Fermi level lies about 0.4 eV above a gap of about 0.5 eV, with 1 electron between them for every 12 atoms.", "The crystal comes out as a metal with its U, which suits insulators: a U favours moments, and an order of charges or orbitals that would open a gap can be missed."]}, "run_times": {"this_property": ["r²SCAN single point with force-theorem magnetic anisotropy, 2 runs (12 atoms, 240 k-points, spin-polarised): 56 s and 4.6 min (1,920-point k-mesh for the non-self-consistent bands) on 16 vCPUs (Intel Xeon).", "pymatgen, Ewald sums of magnetic dipoles: 1 s on 4 vCPUs (AMD EPYC).", "Together these used 89 vCPU-minutes."]}}